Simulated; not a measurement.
{"formula": "Sc7NCl12", "space_group": "R-3", "property": "Bader charges", "method": {"name": "r²SCAN, with Bader's analysis of the density", "program": "our DFT code", "known_error": "In our tests on over 100 crystals, our DFT code's and VASP's mean charges of an element differed by 0.01 e in the median, and by about 0.3 e at most, in perchlorates, where our DFT code's match a calculation with all the electrons."}, "notes": ["Sites are numbered by element in the order of the structure's list, and are given only where an element's atoms differ by 0.05 e or more.", "A Bader charge is not an oxidation state: in a salt it's usually smaller, and in an alloy it also counts how the atoms share the space.", "Our own script averages the atoms' charges, and gives any maximum of the density on a bond between two like atoms of a non-metal or metalloid to those atoms.", "Electrons between the atoms, as in an electride, count as an atom's unless the density has a maximum there.", "The remaining notes are on the crystal's structure and ground state.", "Without a U, r²SCAN can turn an insulating oxide or halide with moments into a metal.", "r²SCAN can give a metal moments that are too large, or that the real one lacks, and can choose the wrong order."], "structure": {"cell": {"a": 12.966, "c": 8.782}, "sites": [["Sc", "3a", 0, 0, 0], ["Sc", "18f", 0.0432, 0.1581, 0.3574], ["N", "3b", 0, 0, 0.5], ["Cl", "18f", 0.0242, 0.5859, 0.1625], ["Cl", "18f", 0.0499, 0.1786, 0.8313]], "relaxed_in": "r²SCAN", "starting_structure": "a calculated one from the Materials Project"}, "values": {"mean_charges_e": {"Sc": 1.66, "N": -2.28, "Cl": -0.78}, "charges_of_unlike_sites_e": {"Sc1": 1.76, "Sc2": 1.65}, "mean_basin_volumes_Å3": {"Sc": 10.8, "N": 16.3, "Cl": 27.8}}, "ground_state": {"method": "r²SCAN", "program": "our DFT code", "energy_above_hull_meV_per_atom": 0, "magnetic_order": "ferrimagnetic"}, "run_times": {"this_property": ["Our DFT code, r²SCAN single point with Bader charges (20 atoms, 6×6×6 k-mesh, spin-polarised): 44 s on 16 vCPUs (AMD EPYC)."]}}